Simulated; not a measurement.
{"formula": "CuRh2Se4", "space_group": "C2/m", "property": "orbital make-up of the electronic states", "method": {"name": "r²SCAN, with Löwdin's projections of the states", "program": "our DFT code", "known_error": "In our tests on 61 crystals, our DFT code and VASP agreed within 0.05 eV on a centre and 1 point on a share nine times in ten, but another choice of orbitals often changes a share by 10 to 60% of itself, and typically moves a centre by 0.1 eV, or by 0.3 for an early metal's d and 0.7 for a metal's p."}, "notes": ["Our DFT code projects the states on free atoms' orbitals, made orthogonal by Löwdin's method, and our own script averages over energy, so counts and shares are approximate.", "A shell's centre is the mean energy of the middle 80% of its filled states, over all its element's atoms, and its marks are the means around their 10% and 90% points. Its count includes its share of the bonds, so a formally empty shell has one too.", "Energies are from the Fermi level, and states are counted down to −12 eV, or −17 for Se 4p. A shell may have gaps between its marks, so its centre is a mean and needn't be a level. Weight in a distant band can pull a mark far out, and the centre too.", "Densities of states are of both spins, and are converged to about 5%, except beside narrow peaks and in dips. Those at the Fermi level are averaged over about 0.1 eV, so beside a steep edge they take in its tail.", "The rest of the states lies in shells that aren't named, such as most elements' outer s, or in no orbital, as between the atoms. Most metals' empty p shells aren't projected on, so their neighbours' counts and shares take in part of that weight.", "These states are calculated without spin–orbit coupling, which would split Se 4p."], "structure": {"cell": {"a": 12.616, "b": 3.766, "c": 6.447, "beta": 121.34}, "sites": [["Cu", "2a", 0, 0, 0], ["Rh", "4i", 0.2554, 0, 0.2643], ["Se", "4i", 0.1295, 0, 0.463], ["Se", "4i", 0.3667, 0, 0.0343]], "relaxed_in": "r²SCAN", "starting_structure": "a calculated one from the Alexandria database"}, "values": {"filled_shells": {"Cu 3d": {"electrons_per_atom": 9.7, "centre_eV": -2.55, "lower_mark_eV": -4.0, "upper_mark_eV": -1.1}, "Rh 4d": {"electrons_per_atom": 8.0, "centre_eV": -2.69, "lower_mark_eV": -5.2, "upper_mark_eV": -0.9}, "Se 4p": {"electrons_per_atom": 4.3, "centre_eV": -3.74, "lower_mark_eV": -6.0, "upper_mark_eV": -0.8}}, "states_at_the_fermi_level_per_eV_per_atom": 0.5, "mean_states_per_eV_per_atom_in_ranges_from_the_fermi_level": {"−1.5 to 0 eV": 0.88, "−0.3 to 0 eV": 0.48, "0 to 0.3 eV": 0.41, "0 to 1.5 eV": 0.3}, "shares_at_the_fermi_level_percent": {"Se 4p": 59, "Rh 4d": 26, "Cu 3d": 11, "the rest": 4}, "states_at_the_fermi_level_per_eV_per_atom_of_its_element": {"Cu 3d": 0.37, "Rh 4d": 0.45, "Se 4p": 0.52}}, "ground_state": {"method": "r²SCAN", "program": "our DFT code", "energy_above_hull_meV_per_atom": 83, "magnetic_order": "none"}, "notes_on_the_results": {"notes": ["Within 1.5 eV of the Fermi level the density of states, per eV and atom and averaged over about 0.1 eV, is highest (1.19) at the lower end of that range. Within 1.5 eV of the Fermi level it is lowest (0.035) at +0.50 eV.", "The remaining notes are on the crystal's structure and ground state.", "The crystal lies 83 meV per atom above another structure of this formula, one from the Materials Project in space group Fd-3m."]}, "run_times": {"this_property": ["Our DFT code, r²SCAN single point with density of states (7 atoms, 700 k-points, 4,332-point k-mesh for the density of states): 75 s on 16 vCPUs (Intel Xeon)."]}}